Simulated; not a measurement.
{"step": "TiBr3* → TiBr2* + Br*", "face": "TiN(100)", "about": "Part of a network of reactions for the thermal atomic layer deposition of TiN on itself. The slab was cut from the crystal at rev-vdW-DF2's lattice (a = 4.230 Å), and is 6.4 Å thick, with its lowest 50% of atoms held and N and Ti outermost. In rev-vdW-DF2 it had the lowest surface energy of 6 endings with the film's own formula, of 6 low-index faces that aren't polar, each in its smallest cell. In rev-vdW-DF2's tests of this slab with Cl, CO and an adatom, a finer k-mesh than the energies' moved an energy of adsorption by up to 0.03 eV (1.4%), a wider cell (where the site was the same) by 0.010 eV (0.5%), and more held layers by 0.12 eV (6.2%), where the percentages are of those energies' mean size. Its low work function can bring the program's warning of density in the vacuum, but 7.5 Å more vacuum moved the energies of NH₃, NH₂ and Br by under 0.001 eV (0.1% of their binding). Vibrations are taken on a rigid slab, so by the reduced mass the stretch of a bond to one of its N, other than H's, can be a quarter or more too low.", "method": "Plane-wave PAW DFT in our DFT code. rev-vdW-DF2 made the structures and vibrations, from starts that learned potentials proposed, and r²SCAN+rVV10, optB88-vdW and RPBE are single points on those structures. optB88-vdW is close kin to rev-vdW-DF2, so their agreement shows little, and RPBE has no dispersion, so it binds large fragments too weakly. A star marks what is adsorbed. Each fragment is alone in its cell on a clean face, where a film that grows is crowded and rough. Energies are electronic, with no zero-point energy unless they say so. The slab is Ti48N48, with its lowest 48 atoms held, in a cell of 1.07 nm² by 22.5 Å, with a dipole correction. Its k-mesh is 2×2 shifted for structures and 3×3 for energies, which are extrapolated from a Gaussian smearing of 0.2 eV. Each energy had a search for lower electronic states. rev-vdW-DF2's also tested for a magnet, and the other methods have spin only where it found one. Wavenumbers are with the slab held still, so by the reduced mass the stretch of a bond to one of its atoms is too low, by up to about half where that atom is much the lighter. Reactants and products are each at their lowest found, and apart, from runs that aren't among those timed here. Atoms count as bonded within 1.22 times the sum of their covalent radii plus 0.1 Å, and hollows of different stacking aren't told apart.", "search": "The learned potential PET-MAD began 18 scans and 40 guesses with the bonds half made, and refined the lowest, which it also tried at 24 other places. Another learned potential climbed from 32 copies of the lowest tops. DFT tried 2 of the lowest paths, and a lower one may exist. Moves between sites and conformers are taken to be faster than the step. One calculator jumped between all these structures, which is the likely cause of any warning on its trajectory's energy.", "known_errors": ["Against 15 barriers of small molecules on Ru, Rh, Ir and NiAl, derived from measurements (three are those of functionals that match molecular beams, one of them RPBE), the mean absolute error was 0.41 eV (46% of the mean size) in rev-vdW-DF2, 0.50 (55%) in r²SCAN+rVV10, 0.35 (39%) in optB88-vdW and 0.16 (18%) in RPBE. On average rev-vdW-DF2 put the 7 from the gas 0.56 eV (77%) too low, the 5 splittings on the surface 0.29 eV (31%) too low and the 3 recombinations 0.28 eV (22%) too high. In rev-vdW-DF2, 29 differences between them of over 0.2 eV (0.87 on average) were 58% off, and 86% had the right sign. So rev-vdW-DF2 missed our pass mark (0.2 eV and 25%, with differences under 50% off and 85% right in sign). RPBE met it. Trends between faces are barely tested. No measured case had a halogen, a precursor or a large ligand, or was on Mo or a silicide.", "In all 26 whole reactions that were checked against tabulated enthalpies (of metal halides, carbonyls and RuO₄), all four methods put the way from the gaseous precursor to the film too far uphill, by a mean 1.6 to 1.9 eV a molecule (47% to 57% of the mean size). Their spread doesn't show this error, and how it's shared among the steps is unknown.", "A random 162 steps were searched again on PET-MAD alone, about three times as hard and from another seed. In rev-vdW-DF2 its top was over 0.1 eV lower (about 14% of a typical barrier) in 24, and that much higher in 11. Only 10 of the lower ones were converged saddles that lead to the products, and those were at most 0.5 eV lower.", "As a test of the program alone, VASP made r²SCAN+rVV10 single points on the same structures for 1099 steps of smaller fragments without spin. Its barriers differed from our DFT code's by a mean 0.004 eV (0.6% of their mean size), and by at most 0.03."], "outcome": "The top is a saddle that was converged on DFT's forces, with a negative curvature along its mode. DFT relaxations from its two sides gave the structures before and after it. Those could stop at 0.05 eV/Å, so either may be a shelf and no true minimum.", "top_above_the_reactants_eV": {"rev-vdW-DF2": 0.73, "r²SCAN+rVV10": 0.75, "optB88-vdW": 0.69, "RPBE": 0.72, "range": "0.06 eV, 8% of their mean size (0.06 eV without RPBE)"}, "reaction_energy_eV": {"rev-vdW-DF2": 0.47, "r²SCAN+rVV10": 0.48, "optB88-vdW": 0.43, "RPBE": 0.34, "range": "0.14 eV, 33% of their mean size (0.05 eV without RPBE)", "signs": "agree"}, "rates": {"about": "By transition-state theory, at kT/h over the highest in free energy of the top and the two sides, with no tunnelling, diffusion or count of equivalent paths. Where two fragments meet, a constant is per site, and is to be multiplied by both coverages. The adsorbate's atoms vibrate harmonically on a rigid slab, with imaginary modes and those under 50 cm⁻¹ raised to that, which understates the entropy of what is loosely bound.", "°C": [200, 300, 400], "forward": {"rev-vdW-DF2_zero_point_change_to_the_top_eV": -0.01, "rev-vdW-DF2_prefactor_over_the_top_at_300_°C_per_s": "3.2e+12", "log10_rate_constant_per_s": {"rev-vdW-DF2": [4.8, 6.2, 7.1], "r²SCAN+rVV10": [4.6, 6.0, 7.0], "optB88-vdW": [5.2, 6.5, 7.4], "RPBE": [4.9, 6.3, 7.2], "range": [0.6, 0.5, 0.4], "range_without_RPBE": [0.6, 0.5, 0.4]}}, "backward": {"rev-vdW-DF2_zero_point_change_to_the_top_eV": -0.01, "rev-vdW-DF2_prefactor_over_the_top_at_300_°C_per_s": "1.7e+12", "log10_rate_constant_per_s": {"rev-vdW-DF2": [9.6, 10.1, 10.4], "r²SCAN+rVV10": [9.4, 9.9, 10.2], "optB88-vdW": [9.5, 9.9, 10.3], "RPBE": [8.3, 9.0, 9.5], "range": [1.3, 1.1, 0.9], "range_without_RPBE": [0.2, 0.2, 0.2]}}}, "in_rev-vdW-DF2": {"apart": {"TiBr3*": "Ti to 1 N and 4 Ti; Br to 1 Ti (×3)", "TiBr2*": "Ti to 1 N and 4 Ti; Br to 1 Ti (×2)", "Br*": "Br to 1 Ti"}, "along_the_path": {"before": {"eV_against_the_top_on_the_structures_mesh": -0.75, "parting_Ti1–Br2_Å": 2.5, "bonded": "Ti to 1 N and 4 Ti; Br to 1 Ti (×3)"}, "top": {"eV_against_the_top_on_the_structures_mesh": 0.0, "parting_Ti1–Br2_Å": 3.76, "bonded": "Ti to 1 N and 4 Ti; Br to 2 Ti; Br to 1 Ti (×2)"}, "after": {"eV_against_the_top_on_the_structures_mesh": -0.13, "parting_Ti1–Br2_Å": 4.88, "bonded": "Ti to 1 N and 4 Ti; Br to 1 Ti (×3)"}}, "at_the_top": {"bonds_to_the_slab_Å": {"Ti1–N(s)": [1.9], "Ti1–Ti(s)": [2.96, 2.96, 3.0, 3.01], "Br2–Ti(s)": [2.71, 3.09], "Br3–Ti(s)": [2.79], "Br4–Ti(s)": [2.78]}, "own_bonds_Å": {"Ti1–Br3": 2.44, "Ti1–Br4": 2.44}, "bader_charge_e": -0.6, "bader_charges_e": {"Ti1": 1.28, "Br2": -0.64, "Br3": -0.62, "Br4": -0.61}, "work_function_eV": {"clean": 3.17, "with_it": 4.41}, "d_band_centre_of_the_bonded_atoms_when_clean_eV": 0.79, "moment_of_the_cell_μB": 0.43, "largest_move_of_a_slab_atom_Å": 0.17, "wavenumbers_cm-1": "48i 43 52 59 66 77 92 101 129 164 319 342", "structure_Å": "Ti1 0.00 0.00 1.94; Br2 0.54 3.69 2.47; Br3 -2.26 -0.48 2.73; Br4 2.31 0.23 2.70; Ti(s) -2.19 -0.46 -0.06; Ti(s) -0.43 2.15 -0.03; Ti(s) 2.13 0.38 -0.07; Ti(s) 0.39 -2.19 -0.09; N(s) -0.03 -0.03 0.05; Ti(s) 1.21 4.52 -0.02"}}, "run_times": ["a search for a fragment's poses with the learned potential PET-MAD (100 atoms): 282 s on 16 vCPUs (AMD EPYC).", "a search for a step's saddles with the learned potential PET-MAD (100 atoms): 502 s on 16 vCPUs (Intel Xeon).", "rev-vdW-DF2 search for a saddle and its ends in our DFT code, with the learned potential PET-MAD choosing the steps (100 atoms): 1,083 s on 16 vCPUs (AMD EPYC).", "rev-vdW-DF2 relaxation of a slab in our DFT code (96 atoms): 72 s on 16 vCPUs (Intel Xeon).", "rev-vdW-DF2 single point on a slab in our DFT code, with a search for lower electronic states, 3 runs (96 to 100 atoms): 50 to 491 s each on 16 vCPUs (AMD EPYC, Intel Xeon).", "r²SCAN+rVV10 single point on a slab in our DFT code, with a search for lower electronic states, 2 runs (96 to 100 atoms): 131 to 456 s each on 16 vCPUs (AMD EPYC, Intel Xeon).", "optB88-vdW single point on a slab in our DFT code, with a search for lower electronic states, 2 runs (96 to 100 atoms): 105 to 541 s each on 16 vCPUs (Intel Xeon).", "RPBE single point on a slab in our DFT code, with a search for lower electronic states, 2 runs (96 to 100 atoms): 47 to 362 s each on 16 vCPUs (AMD EPYC, Intel Xeon).", "searches for saddles and their ends with a learned potential, and not DFT (100 atoms): 16 s on one shared H100.", "rev-vdW-DF2 force constants of an adsorbate by finite differences in our DFT code (100 atoms): 795 s on 16 vCPUs (Intel Xeon)."]}